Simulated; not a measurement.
{"material": "amorphous Ge₂Y₂O₇ on Si", "family": "amorphous insulators on silicon, germanium and other cubic channels", "design": {"channel": "Si", "host": "Ge", "guest": "Y", "share": 0.5, "nitrogen": 0}, "what": "one cell of amorphous Ge₂Y₂O₇", "formula": "Y20Ge20O70", "method": "Quenched from the melt with the learned potential PET-MAD, which also gave the vibrations, and relaxed with its cell in r²SCAN (our DFT code). The gap with vibrations is from one snapshot, so its difference from the gap at rest is noisy. A gap is at Γ. It passes over one filled level for every 20 anions, and up to as many empty ones that are spread over fewer than ten atoms. The optical permittivity is from r²SCAN in VASP.", "check_against_measurements": {"summary": "This method failed its check, against internal photoemission from one group on 12 channels and photoemission from seven groups on silicon. Between channels, a change in the insulator's conduction edge over the channel's valence edge was 0.68 eV off (root mean square), where 0.5 was allowed and predicting no change gives 0.70. A change of insulator was 0.69 eV off for electrons, against 0.64, and 0.87 for holes, against 0.92. Without silica, both were about twice as far off as predicting no change. Against internal photoemission, the conduction edges of insulators other than silica lay 0.5 eV too low on silicon, on average, and 0.5 eV too high on germanium. Barriers for holes were 0.7 eV too high on average, and Al₂O₃'s and HfO₂'s on silicon 0.9 to 2.3 eV too high. Nine of the alloy channels weren't compared, SiGe among them. The channel's gap, which the barrier for electrons subtracts, is unchecked, as are the density, the permittivity and the bonds.", "properties": {}}, "caveats": ["By our own rule, a cell is partly crystallised if its cations' strongest Bragg peak is over half a perfect crystal's. Glassy ones have 0.15 to 0.4 of it, and some lie between.", "The hybrid's gaps of these glasses can miss those of real films by about 2 eV either way. Silica's is 9.9 eV against a measured 8.9 (Afanas'ev and Stesmans, 2000)."], "quench_ps": 14.1, "partly_crystallised": false, "density_g_cm3": 4.699, "optical_permittivity_zz": 3.366, "gap_ev": {"r2scan": 3.94, "hse06": 5.048, "dielectric_dependent_pbe0": 6.255, "dielectric_dependent_pbe0_with_vibrations": 5.94}, "cations": {"Ge": {"anions_around": 4.35, "median_bond_angstrom": 1.773}, "Y": {"anions_around": 6.7, "median_bond_angstrom": 2.315}}, "largest_force_left_ev_angstrom": 0.053, "structure_from_learned_potential": {"lattice_angstrom": [[11.611, 0.0, 0.0], [0.0, 11.611, 0.0], [0.0, 0.0, 11.611]], "sites_fractional": [["Ge", 0.6688, 0.1354, 0.1481], ["O", 0.672, 0.5066, 0.9952], ["O", 0.237, 0.4865, 0.8466], ["Y", 0.9102, 0.7577, 0.2313], ["O", 0.1032, 0.6544, 0.4625], ["Y", 0.9771, 0.052, 0.3132], ["O", 0.2971, 0.1367, 0.8615], ["O", 0.9217, 0.7742, 0.5951], ["Y", 0.9098, 0.5904, 0.5042], ["O", 0.6188, 0.1761, 0.2868], ["O", 0.0555, 0.7681, 0.1269], ["O", 0.6581, 0.8114, 0.9833], ["O", 0.0667, 0.292, 0.7933], ["Y", 0.1007, 0.8531, 0.4956], ["O", 0.0464, 0.0576, 0.8731], ["Ge", 0.5779, 0.9065, 0.8941], ["O", 0.0974, 0.8756, 0.6892], ["Y", 0.7228, 0.8066, 0.6327], ["O", 0.1961, 0.919, 0.9844], ["O", 0.5995, 0.5393, 0.2341], ["Y", 0.417, 0.6118, 0.1824], ["O", 0.7456, 0.2267, 0.6014], ["O", 0.1872, 0.6685, 0.9573], ["Y", 0.205, 0.9703, 0.8039], ["O", 0.9744, 0.1275, 0.6409], ["Ge", 0.2651, 0.3931, 0.2227], ["O", 0.8398, 0.1122, 0.4285], ["Ge", 0.9173, 0.4327, 0.2821], ["O", 0.3327, 0.9964, 0.1657], ["Y", 0.2398, 0.1156, 0.0462], ["O", 0.0614, 0.4247, 0.2125], ["O", 0.309, 0.7713, 0.1305], ["Y", 0.6528, 0.1501, 0.7495], ["Ge", 0.9852, 0.1696, 0.7903], ["Y", 0.6031, 0.5721, 0.4272], ["O", 0.6649, 0.028, 0.8939], ["Ge", 0.9031, 0.5757, 0.7977], ["Ge", 0.3538, 0.6828, 0.6138], ["O", 0.333, 0.7052, 0.7635], ["O", 0.5217, 0.7969, 0.1545], ["O", 0.7569, 0.69, 0.1352], ["O", 0.7486, 0.0018, 0.6393], ["Ge", 0.0457, 0.2674, 0.1601], ["O", 0.9616, 0.5092, 0.6726], ["O", 0.8061, 0.1461, 0.0914], ["Y", 0.1089, 0.4656, 0.0067], ["Ge", 0.1883, 0.5313, 0.4519], ["O", 0.0788, 0.1171, 0.1614], ["O", 0.6872, 0.8384, 0.2976], ["O", 0.4804, 0.068, 0.7049], ["Ge", 0.7103, 0.5481, 0.1353], ["Ge", 0.4779, 0.3122, 0.0896], ["O", 0.4791, 0.6976, 0.3529], ["Ge", 0.5521, 0.8298, 0.3686], ["O", 0.3033, 0.8092, 0.5508], ["O", 0.1186, 0.4048, 0.497], ["Ge", 0.8374, 0.1049, 0.5774], ["O", 0.9883, 0.3069, 0.0269], ["O", 0.9726, 0.8722, 0.3614], ["O", 0.824, 0.9044, 0.1236], ["O", 0.4847, 0.277, 0.7424], ["Y", 0.421, 0.9723, 0.5487], ["Y", 0.2114, 0.1962, 0.4859], ["O", 0.8648, 0.8831, 0.8088], ["O", 0.8456, 0.1729, 0.8491], ["O", 0.119, 0.0395, 0.4334], ["O", 0.4093, 0.1833, 0.1065], ["O", 0.2644, 0.0644, 0.6469], ["Y", 0.4274, 0.117, 0.2886], ["Ge", 0.6776, 0.8491, 0.1388], ["O", 0.4362, 0.917, 0.9526], ["O", 0.6014, 1.0, 0.1303], ["O", 0.6238, 0.2703, 0.0778], ["O", 0.9386, 0.2668, 0.2758], ["O", 0.4413, 0.3772, 0.9603], ["Y", 0.137, 0.4221, 0.6934], ["O", 0.5226, 0.5027, 0.7716], ["Ge", 0.3112, 0.6137, 0.8856], ["Ge", 0.54, 0.3763, 0.8489], ["O", 0.2902, 0.2927, 0.6461], ["Ge", 0.9704, 0.8093, 0.7361], ["O", 0.1968, 0.3041, 0.0979], ["Ge", 0.3582, 0.1686, 0.7251], ["O", 0.8149, 0.4377, 0.1621], ["O", 0.7689, 0.6387, 0.7682], ["O", 0.572, 0.3938, 0.4845], ["O", 0.0064, 0.6873, 0.8165], ["Y", 0.6105, 0.645, 0.8753], ["O", 0.9236, 0.4882, 0.9168], ["O", 0.5761, 0.8513, 0.5188], ["Y", 0.8557, 0.0022, 0.9571], ["O", 0.2578, 0.2682, 0.3128], ["O", 0.3867, 0.1383, 0.4663], ["O", 0.4573, 0.9454, 0.3566], ["O", 0.9285, 0.5859, 0.3099], ["Y", 0.8069, 0.3323, 0.9867], ["O", 0.2713, 0.5487, 0.5879], ["O", 0.4262, 0.3984, 0.2015], ["Ge", 0.1782, 0.7866, 0.0525], ["O", 0.254, 0.5162, 0.1262], ["O", 0.6754, 0.3174, 0.8479], ["Ge", 0.4108, 0.8867, 0.1026], ["O", 0.7396, 0.6598, 0.5062], ["O", 0.2899, 0.5078, 0.344], ["O", 0.434, 0.6271, 0.9712], ["Y", 0.4427, 0.4213, 0.6107], ["O", 0.582, 0.8161, 0.7729], ["O", 0.4811, 0.6125, 0.5774], ["Y", 0.7133, 0.277, 0.4235], ["O", 0.8288, 0.4225, 0.411]]}, "structure_after_r2scan": {"lattice_angstrom": [[11.334, 0.078, 0.023], [0.078, 11.354, -0.154], [0.023, -0.154, 11.949]], "sites_fractional": [["Ge", 0.6667, 0.1399, 0.1474], ["O", 0.6707, 0.5109, 0.9972], ["O", 0.2495, 0.4877, 0.828], ["Y", 0.9126, 0.7534, 0.2382], ["O", 0.0977, 0.6576, 0.4742], ["Y", 0.9738, 0.0466, 0.3123], ["O", 0.3058, 0.1283, 0.8568], ["O", 0.9152, 0.775, 0.6012], ["Y", 0.9068, 0.5869, 0.5071], ["O", 0.6197, 0.1754, 0.2861], ["O", 0.0528, 0.769, 0.1279], ["O", 0.6667, 0.8149, 0.9864], ["O", 0.0872, 0.3075, 0.8183], ["Y", 0.0979, 0.8591, 0.5022], ["O", 0.065, 0.0636, 0.8771], ["Ge", 0.5835, 0.9112, 0.9019], ["O", 0.0969, 0.8767, 0.6912], ["Y", 0.717, 0.8083, 0.6311], ["O", 0.194, 0.9096, 0.9775], ["O", 0.5953, 0.5359, 0.2315], ["Y", 0.4078, 0.6095, 0.1899], ["O", 0.7445, 0.2312, 0.6083], ["O", 0.1802, 0.6616, 0.9508], ["Y", 0.2248, 0.9518, 0.8003], ["O", 0.991, 0.1562, 0.6524], ["Ge", 0.2453, 0.3943, 0.2207], ["O", 0.8567, 0.1177, 0.4454], ["Ge", 0.9104, 0.4284, 0.2839], ["O", 0.3258, 0.9945, 0.1645], ["Y", 0.2384, 0.1069, 0.0363], ["O", 0.0675, 0.4061, 0.2299], ["O", 0.3068, 0.7671, 0.1267], ["Y", 0.6549, 0.1489, 0.7517], ["Ge", 0.0028, 0.1808, 0.8034], ["Y", 0.6041, 0.5639, 0.4223], ["O", 0.6697, 0.0351, 0.8969], ["Ge", 0.8999, 0.5596, 0.7863], ["Ge", 0.354, 0.6877, 0.6138], ["O", 0.3217, 0.7216, 0.7586], ["O", 0.5247, 0.7919, 0.1535], ["O", 0.7575, 0.6929, 0.1402], ["O", 0.7748, 0.0033, 0.6517], ["Ge", 0.0394, 0.2594, 0.159], ["O", 0.9437, 0.4806, 0.6622], ["O", 0.8044, 0.15, 0.0863], ["Y", 0.119, 0.4434, 0.9818], ["Ge", 0.1866, 0.5338, 0.4527], ["O", 0.0715, 0.1065, 0.157], ["O", 0.6908, 0.8459, 0.2964], ["O", 0.4849, 0.0695, 0.6919], ["Ge", 0.7065, 0.55, 0.1349], ["Ge", 0.4696, 0.3141, 0.0895], ["O", 0.4801, 0.6986, 0.3556], ["Ge", 0.5552, 0.8338, 0.3677], ["O", 0.3023, 0.812, 0.5478], ["O", 0.1172, 0.4048, 0.4953], ["Ge", 0.8531, 0.1167, 0.5909], ["O", 0.9861, 0.3053, 0.0307], ["O", 0.9704, 0.8689, 0.3682], ["O", 0.8314, 0.9104, 0.1317], ["O", 0.4774, 0.2791, 0.7472], ["Y", 0.4163, 0.9797, 0.5382], ["Y", 0.2055, 0.2036, 0.4817], ["O", 0.8823, 0.8693, 0.8324], ["O", 0.8569, 0.1787, 0.8534], ["O", 0.1195, 0.0409, 0.4299], ["O", 0.4121, 0.1768, 0.1], ["O", 0.2618, 0.0597, 0.6461], ["Y", 0.4177, 0.1236, 0.2844], ["Ge", 0.6825, 0.8512, 0.1407], ["O", 0.437, 0.9186, 0.958], ["O", 0.6004, 0.0004, 0.1281], ["O", 0.6217, 0.2797, 0.0858], ["O", 0.9206, 0.2622, 0.269], ["O", 0.4319, 0.3825, 0.9657], ["Y", 0.1347, 0.4251, 0.6879], ["O", 0.521, 0.5055, 0.776], ["Ge", 0.3109, 0.6216, 0.8746], ["Ge", 0.5296, 0.379, 0.854], ["O", 0.2845, 0.2923, 0.6442], ["Ge", 0.9744, 0.7999, 0.7374], ["O", 0.1959, 0.2941, 0.0949], ["Ge", 0.355, 0.1672, 0.722], ["O", 0.8219, 0.4458, 0.1582], ["O", 0.7681, 0.6356, 0.7618], ["O", 0.5663, 0.3889, 0.4862], ["O", 0.0203, 0.6606, 0.7832], ["Y", 0.6148, 0.6484, 0.8772], ["O", 0.9223, 0.4823, 0.9075], ["O", 0.5804, 0.8647, 0.5134], ["Y", 0.8695, 0.0041, 0.9644], ["O", 0.2519, 0.2662, 0.3089], ["O", 0.3852, 0.1479, 0.4622], ["O", 0.4543, 0.949, 0.3513], ["O", 0.9359, 0.5805, 0.3187], ["Y", 0.8025, 0.3334, 0.9868], ["O", 0.2734, 0.5495, 0.5841], ["O", 0.4143, 0.3974, 0.2026], ["Ge", 0.1745, 0.7798, 0.049], ["O", 0.2413, 0.5145, 0.1217], ["O", 0.6677, 0.3154, 0.855], ["Ge", 0.4119, 0.8838, 0.103], ["O", 0.7355, 0.6625, 0.5022], ["O", 0.2785, 0.5162, 0.3374], ["O", 0.4327, 0.6388, 0.9591], ["Y", 0.4445, 0.4223, 0.617], ["O", 0.5848, 0.8213, 0.7795], ["O", 0.4877, 0.6176, 0.583], ["Y", 0.711, 0.2671, 0.429], ["O", 0.809, 0.4264, 0.4035]]}, "run_times": ["r²SCAN and HSE06 on the channel's crystal in our DFT code (8 atoms): 26 s on 16 vCPUs (Intel Xeon).", "melt, quench and vibrations of the glass with PET-MAD, 6 runs (110 atoms): 1,279 to 2,156 s each on 4 vCPUs (AMD EPYC, Intel Xeon).", "r²SCAN relaxation of the glass in our DFT code, 6 runs (110 atoms): 194 to 451 s each on 16 vCPUs (AMD EPYC, Intel Xeon).", "levels of the glass in our DFT code, once with HSE06 and twice with dielectric-dependent PBE0, 6 runs (110 atoms): 304 to 824 s each on 16 vCPUs (AMD EPYC, Intel Xeon).", "melt and quench of the insulator on the channel with PET-MAD, 10 runs (225 atoms): 1,049 to 1,300 s each on 16 vCPUs (AMD EPYC).", "r²SCAN relaxation of the stack in our DFT code, 10 runs (225 atoms): 110 to 532 s each on 16 vCPUs (AMD EPYC, Intel Xeon)."]}